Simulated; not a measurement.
{"formula": "Be2B", "space_group": "Fm-3m", "property": "the elastic constants, and the bulk, shear and Young's moduli", "method": {"name": "small strains, starting from the crystal as relaxed in LAK", "program": "VASP 6.6.1", "run_in": "LAK", "as_run": ["VASP strained the relaxed crystal, in LAK."], "in_general": "The cell is strained slightly along each independent direction, its atoms are relaxed, and the elastic constants are read from the stresses, in the ground state's own method and magnetic order. The moduli are Hill's means for a dense polycrystal at 0 K. They say how a perfect crystal gives at first, and nothing of when it yields or breaks. Our DFT code, VASP or ABINIT gives the forces and stresses, and our own scripts fit the constants to them. Outside our DFT code they also relax the atoms, and they correct VASP's stress for its cutoff."}, "notes": ["VASP strained the relaxed crystal, in LAK."], "values": {"bulk_modulus_in_GPa": 150, "shear_modulus_in_GPa": 119, "Young's_modulus_in_GPa": 282}, "structure": {"cell": {"a": 4.571}, "sites": [["Be", "8c", 0.25, 0.25, 0.25], ["B", "4a", 0, 0, 0]], "relaxed_in": "LAK", "starting_structure": "a measured one from the Crystallography Open Database"}, "notes_on_the_results": {"notes": ["Elastic constants in GPa (atoms relaxed under strains of about 2%): C₁₁ = 269, C₁₂ = 91.4, C₄₄ = 145.", "A polycrystal, by Hill's mean: bulk modulus 150 GPa, shear modulus 119 GPa, Young's modulus 282 GPa, Poisson's ratio 0.19."]}, "run_times": {"this_calculation": ["The learned potential PET-OMat, finite-difference Hessian to precondition DFT's relaxation, 2 runs (3 atoms): 9 s each on 4 vCPUs (AMD EPYC).", "VASP, LAK relaxation in a fixed cell for the elastic constants, 2 runs (3 atoms, 23×23×23 k-mesh, 3 steps): 2.5 to 2.6 min each on 16 vCPUs (Intel Xeon).", "Together these used 83 vCPU-minutes."]}}